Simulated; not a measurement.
{"formula": "CuSbS2", "space_group": "Pnma", "property": "the band gap in LAK, TASK, mTASK or HLE17, semilocal stand-ins for a hybrid", "method": {"name": "a meta-GGA made for gaps, starting from the crystal as relaxed in r²SCAN+rVV10", "program": "VASP 6.6.1", "settings": {"functional": "LAK"}, "run_in": "LAK", "in_general": "Each meta-GGA is self-consistent on the ground state's structure and magnetic order, without spin–orbit coupling. Against measured gaps, our mean signed errors for s–p semiconductors and for insulators over 4.5 eV were: TASK +0.1 and −0.5 eV, mTASK +0.4 and +0.5, LAK −0.2 and −2.4, HLE17 −0.3 and −1.7, and r²SCAN −0.6 and −2.5. All were low for oxides with empty d shells, and TASK averaged −0.7 in oxides and fluorides. VASP gives the levels, and our own scripts find the band edges. Any check in GPAW calls Libxc through a wrapper of our own for LAK and HLE17, and makes some of its PAW files afresh."}, "structure": {"cell": {"a": 6.045, "b": 3.772, "c": 14.409}, "sites": [["Cu", "4c", 0.2458, 0.25, 0.1736], ["Sb", "4c", 0.2738, 0.25, 0.9364], ["S", "4c", 0.1216, 0.25, 0.3224], ["S", "4c", 0.378, 0.25, 0.5986]], "relaxed_in": "r²SCAN+rVV10", "starting_structure": "a measured one from the Crystallography Open Database"}, "values": {"band_gap_in_LAK_in_eV": 1.14, "excess_of_the_least_direct_gap_over_the_band_gap_in_LAK_in_eV": 0.1}, "notes_on_the_results": {"notes": ["Band gap in LAK, by VASP, on the structure that r²SCAN+rVV10 gave: 1.14 eV, indirect, from Γ to a point near k = (0.5, 0.46, 0.5). The least direct gap is 1.24 eV, at a point near k = (0.13, 0, 0). Here k is in the reciprocal axes of the conventional cell.", "Band gap in r²SCAN+rVV10 itself, by our DFT code in the ground state: 0.98 eV, indirect, from Γ to a point near k = (0.49, 0.47, 0.47)."]}, "run_times": {"this_calculation": ["VASP, LAK ground state and band-edge search (16 atoms, 30 k-points): 11 min on 16 vCPUs (AMD EPYC)."]}}